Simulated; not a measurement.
{"formula": "ScIr2Al2", "space_group": "P4/mbm", "property": "plasma frequency and Fermi velocity", "method": {"name": "r²SCAN", "program": "The DFT code and BoltzTraP2 26.3.1", "known_error": "In our tests on 28 metals, its plasma frequencies missed the measured ones by 13% in the median and were mostly too high, most of all in the magnets Fe and FeSn, at 1.7 and 2.6 times the measured."}, "notes": ["BoltzTraP2 interpolated the bands from 864 irreducible k-points. The sums over the Fermi surface are at 300 K, without spin–orbit coupling. The plasma frequency is Drude's, unscreened. All electrons are taken to have one mean free path λ, which isn't calculated. Correlations that make electrons heavier are left out.", "These are the figures of the magnetic order that is given, and can change much with that order."], "caution": "The crystal's structure or ground state is in some doubt; see the notes after the results.", "structure": {"cell": {"a": 7.351, "c": 2.831}, "sites": [["Sc", "2a", 0, 0, 0], ["Ir", "4h", 0.1709, 0.6709, 0.5], ["Al", "4g", 0.3741, 0.8741, 0]], "relaxed_in": "r²SCAN", "starting_structure": "a calculated one from the Alexandria database"}, "values": {"plasma_frequency_eV": 4.86, "rms_fermi_velocity_1e5_m_per_s": 5.71, "resistivity_times_mean_free_path_1e-16_ohm_m2": 12.5, "lowest_plasma_frequency_eV": 4.71, "highest_plasma_frequency_eV": 5.15, "resistivity_times_mean_free_path_along_best_axis_1e-16_ohm_m2": 10.3, "resistivity_times_mean_free_path_along_worst_axis_1e-16_ohm_m2": 14.0, "spin_polarisation_of_current_percent": 3}, "ground_state": {"method": "r²SCAN", "program": "dft", "energy_above_hull_meV_per_atom": 113, "magnetic_order": "ferromagnetic", "kind_of_order_is_decided_in_this_method": false}, "notes_on_the_results": {"notes": ["The plasma frequency is 4.71 eV in the ab plane and 5.15 along c, with a root mean square of 4.86.", "The resistivity times λ is 14.0 × 10⁻¹⁶ Ω m² in the ab plane and 10.3 along c, with a harmonic mean of 12.5.", "The mean plasma frequency is 3.49 eV for the majority spin and 3.39 eV for the minority spin, which add in squares. In these sums the two spins have 0.25 and 0.18 states per eV and atom, with root-mean-square velocities of 5.35 and 6.17 × 10⁵ m/s. With one relaxation time, the current's spin polarisation is 3%, in favour of the majority spin.", "The remaining notes are on the crystal's structure and ground state.", "The magnetic order is undecided, since the lowest states are too close to rank with confidence. DFT often gives a metal weak moments that the real one lacks, so this one's may not be real."]}, "run_times": {"this_property": ["r²SCAN single point with band energies, 8 runs (10 atoms, 576 k-points, spin-polarised): from 15 s (bands at 150 k-points) to 23 s (bands at 320 k-points) on 16 vCPUs (AMD EPYC), summing to 2.6 min.", "BoltzTraP2, band interpolation and Boltzmann transport, 4 runs (10 atoms, 18 bands): from 11 s (345 irreducible k-points) to 22 s (864 irreducible k-points) on 4 vCPUs (AMD EPYC), summing to 64 s.", "Together these used 46 vCPU-minutes."]}}